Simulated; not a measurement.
{"material": "amorphous La₃₂Lu₃₀Al₂₀Hf₁₈ oxide", "family": "amorphous high-κ oxides", "design": {"base": "La", "second": "Hf", "second_percent": 18, "third": "Al", "third_percent": 20, "fourth": "Lu", "fourth_percent": 30, "nitrogen": 0}, "nominal_atomic_percent": {"Al": 7.72, "Hf": 6.95, "La": 12.36, "Lu": 11.58, "O": 61.39}, "method": "One cell of this glass, which learned potentials quenched from the melt and DFT then relaxed. One cell's values scatter about the glass's. Springs kept the hot anions from pairing. So fast a quench leaves more disorder than a real glass has, and the composition may really crystallise or unmix. VASP then calculated the cells in r²SCAN+rVV10 at one k-point, without spin. A cell counts as relaxed if no force is over 0.15 eV/Å. A learned potential proposes how the ions follow a strain or a field, and directions in which it slides are pinned. That can leave one cell's modulus a fifth too high. The moduli are Voigt's averages, an upper bound. Neighbours are counted within 1.32 times the cation's usual distance to its three nearest anions, and their means are over the cations. The mean bond length averages each kind of bond's median. The formation energy is from the elements' crystals and molecules, whose runs had their own cutoff and k-meshes, with no correction. The electrons' responses are plain r²SCAN's. The spectrum is of independent electrons on a finer mesh, with the empty bands raised by HSE06's shift. Tauc's line is fitted where α is 30,000 to 200,000 per cm, and no gap is given where it ends well below the cells' lowest transitions. The index is at 633 nm, from ε∞ in a finite field, with that spectrum's dispersion.", "check_against_measurements": {"summary": "Against measurements on dense films and bulk glasses of oxides and oxynitrides, this method's mean error, and its root-mean-square error in a change, were: density 1% low and 5% (45 cases); Young's modulus 18% low and 21% (29 cases); index 1% high and 3% (34 cases); dielectric constant κ 3% low and 37% (76 cases); Tauc gap 13% low and 23% (31 cases, and 1 with no value). Over amorphous materials of all sorts, they were 1% high and 2% for 50 bond lengths, and 1% high and 13% for 53 coordination numbers. No formation energy or thermal conductivity was compared.", "properties": {"density": {"bar": "met", "least_change_taken_as_resolved": "12%"}, "Young's modulus": {"bar": "missed, with an error in a change of 21% (23% among films), against a bar of 11% and 64% for predicting no change", "least_change_taken_as_resolved": "26%"}, "refractive index": {"bar": "missed, with an error in a change of 4.1% among films, against a bar of 3.5% and 19% for predicting no change", "least_change_taken_as_resolved": "7%"}, "dielectric constant κ": {"bar": "missed, with an error in a change of 37% (45% among films), against a bar of 15% and 90% for predicting no change", "least_change_taken_as_resolved": "57%"}, "Tauc gap": {"bar": "missed, with an error in a change of 23%, against a bar of 9% and 39% for predicting no change", "least_change_taken_as_resolved": "26%"}, "mean bond length": {"bar": "missed, with an error in a change of 2.7% among films, against a bar of 2% and 22% for predicting no change", "least_change_taken_as_resolved": "4%"}, "mean coordination number": {"bar": "missed, with an error in a change of 13% (15% among films), against a bar of 10% and 69% for predicting no change", "least_change_taken_as_resolved": "17%"}}}, "known_limit": "In the comparison with measurements, five of nine films with much La or Zr had a calculated κ of 1.6 to 1.8 times the measured one, though two of LaLuO₃ had a third too little. So a rise in κ that comes from adding either may not be real.", "atoms_in_the_cell": {"Al": 8, "Hf": 7, "La": 12, "Lu": 12, "O": 62}, "density_g_per_cm3": 7.311, "youngs_modulus_gpa": 120.297, "mean_coordination": 5.897, "mean_bond_length_angstrom": 2.246, "formation_energy_ev_per_atom": -3.656, "bulk_modulus_gpa": 119.241, "shear_modulus_gpa": 45.161, "failures": [], "structure_from_the_learned_potential": {"cubic_cell_side_angstrom": 11.27, "positions_angstrom": {"Al": [[4.37, 5.921, 0.575], [0.019, 9.82, 9.03], [10.895, 7.67, 2.506], [1.828, 4.316, 1.645], [4.359, 4.541, 3.145], [10.402, 2.063, 5.672], [10.136, 9.297, 0.383], [8.518, 7.415, 4.283]], "Hf": [[2.134, 0.871, 7.617], [8.546, 10.752, 9.531], [2.496, 9.551, 10.636], [5.292, 0.468, 11.259], [8.261, 3.059, 8.751], [9.728, 4.003, 2.526], [8.94, 6.662, 11.112]], "La": [[8.029, 11.134, 6.055], [3.198, 3.447, 9.797], [11.239, 4.082, 7.944], [5.555, 9.316, 8.227], [9.133, 7.388, 7.549], [0.07, 1.41, 10.802], [0.153, 9.592, 5.233], [2.131, 7.153, 7.611], [9.622, 0.31, 2.539], [5.514, 7.232, 5.505], [7.674, 3.974, 5.607], [2.009, 1.995, 4.301]], "Lu": [[0.402, 5.54, 4.645], [3.062, 7.555, 2.675], [5.484, 1.702, 7.712], [6.928, 3.712, 0.935], [3.926, 10.381, 5.538], [6.057, 1.746, 3.609], [0.917, 6.133, 10.699], [3.93, 4.209, 6.141], [6.125, 9.727, 3.379], [6.24, 8.566, 0.263], [3.08, 10.805, 2.252], [6.099, 5.551, 8.769]], "O": [[4.399, 9.006, 10.175], [1.267, 0.548, 2.795], [9.115, 2.425, 6.778], [1.763, 7.828, 9.794], [7.5, 0.073, 3.559], [0.68, 2.081, 6.469], [0.055, 8.911, 7.441], [5.38, 10.275, 1.481], [6.06, 3.762, 7.422], [2.623, 5.855, 1.114], [9.797, 6.551, 3.393], [3.44, 2.522, 7.315], [1.425, 2.105, 9.068], [4.144, 0.023, 7.476], [11.183, 6.144, 6.615], [4.241, 5.884, 7.249], [10.347, 0.086, 8.836], [4.148, 0.705, 3.879], [0.394, 4.754, 2.531], [8.444, 8.427, 0.729], [1.977, 4.393, 5.393], [1.706, 5.164, 8.903], [6.035, 9.762, 5.594], [2.984, 3.518, 2.67], [8.736, 5.053, 1.063], [7.95, 9.694, 7.919], [5.208, 4.717, 1.601], [7.834, 3.296, 3.058], [9.962, 2.906, 9.647], [10.467, 9.383, 2.333], [5.226, 3.679, 4.413], [3.992, 6.036, 3.985], [0.422, 10.034, 10.898], [10.302, 3.514, 4.554], [9.744, 8.92, 9.781], [7.08, 3.872, 10.118], [3.269, 0.164, 0.191], [10.854, 7.345, 0.761], [4.871, 1.764, 9.789], [4.826, 7.403, 1.318], [3.739, 8.535, 6.619], [8.531, 4.838, 7.821], [10.167, 0.469, 4.939], [3.937, 9.207, 3.696], [10.27, 6.062, 9.71], [1.002, 7.532, 3.674], [9.35, 11.029, 0.224], [10.163, 2.394, 1.566], [7.869, 6.253, 5.429], [7.521, 1.112, 8.564], [7.118, 6.861, 10.313], [1.78, 10.533, 8.834], [4.493, 5.412, 10.211], [1.399, 3.709, 0.086], [1.924, 11.143, 5.795], [7.054, 7.931, 3.501], [2.374, 9.04, 1.301], [6.622, 10.472, 10.335], [9.27, 8.689, 5.304], [6.036, 1.788, 1.298], [6.561, 7.312, 7.617], [6.503, 1.559, 5.73]]}}, "structure_relaxed_by_dft": {"cubic_cell_side_angstrom": 11.223, "positions_angstrom": {"Al": [[4.358, 5.912, 0.586], [0.024, 9.765, 8.998], [10.85, 7.639, 2.502], [1.847, 4.274, 1.643], [4.368, 4.524, 3.141], [10.347, 2.056, 5.666], [10.087, 9.272, 0.406], [8.476, 7.359, 4.238]], "Hf": [[2.096, 0.873, 7.596], [8.518, 10.706, 9.496], [2.475, 9.524, 10.598], [5.258, 0.47, 11.203], [8.219, 3.029, 8.715], [9.691, 4.014, 2.501], [8.929, 6.661, 11.047]], "La": [[8.017, 11.056, 6.024], [3.203, 3.461, 9.725], [11.169, 4.075, 7.943], [5.536, 9.267, 8.198], [9.088, 7.339, 7.517], [0.111, 1.404, 10.789], [0.159, 9.544, 5.187], [2.099, 7.125, 7.559], [9.595, 0.344, 2.532], [5.486, 7.213, 5.469], [7.646, 3.945, 5.561], [1.961, 2.001, 4.296]], "Lu": [[0.382, 5.496, 4.628], [3.03, 7.517, 2.687], [5.468, 1.671, 7.672], [6.922, 3.713, 0.915], [3.91, 10.372, 5.512], [6.029, 1.731, 3.564], [0.938, 6.115, 10.671], [3.942, 4.196, 6.113], [6.119, 9.667, 3.352], [6.222, 8.522, 0.261], [3.054, 10.769, 2.238], [6.07, 5.526, 8.71]], "O": [[4.381, 8.977, 10.153], [1.214, 0.566, 2.764], [9.056, 2.402, 6.762], [1.727, 7.824, 9.739], [7.487, 0.07, 3.532], [0.66, 2.074, 6.473], [0.065, 8.888, 7.399], [5.325, 10.253, 1.477], [6.013, 3.74, 7.358], [2.618, 5.826, 1.13], [9.756, 6.489, 3.357], [3.413, 2.484, 7.253], [1.413, 2.125, 9.03], [4.121, 11.213, 7.486], [11.133, 6.125, 6.593], [4.22, 5.858, 7.266], [10.306, 0.08, 8.774], [4.099, 0.726, 3.856], [0.414, 4.722, 2.511], [8.411, 8.41, 0.747], [1.966, 4.346, 5.368], [1.707, 5.153, 8.86], [6.022, 9.711, 5.565], [3.004, 3.49, 2.677], [8.716, 5.044, 1.03], [7.929, 9.631, 7.891], [5.2, 4.711, 1.599], [7.821, 3.261, 3.037], [9.896, 2.882, 9.648], [10.426, 9.349, 2.337], [5.263, 3.677, 4.389], [3.959, 5.992, 4.001], [0.409, 10.006, 10.872], [10.266, 3.505, 4.55], [9.709, 8.86, 9.761], [7.001, 3.84, 10.049], [3.218, 0.187, 0.177], [10.817, 7.317, 0.766], [4.849, 1.773, 9.75], [4.807, 7.385, 1.339], [3.707, 8.494, 6.57], [8.497, 4.815, 7.797], [10.135, 0.472, 4.923], [3.916, 9.165, 3.691], [10.244, 6.03, 9.654], [0.988, 7.503, 3.683], [9.298, 10.996, 0.227], [10.144, 2.404, 1.545], [7.838, 6.208, 5.396], [7.487, 1.085, 8.532], [7.105, 6.848, 10.241], [1.763, 10.505, 8.826], [4.471, 5.427, 10.175], [1.435, 3.656, 0.088], [1.892, 11.107, 5.765], [7.007, 7.84, 3.439], [2.331, 8.989, 1.305], [6.595, 10.432, 10.293], [9.216, 8.652, 5.239], [6.019, 1.786, 1.273], [6.546, 7.279, 7.551], [6.462, 1.513, 5.696]]}}, "run_times": ["melt and quench on the learned potential PET-MAD-S 1.6 (with VASP's single points, to correct its pressure), 6 runs (101 atoms): 7,446 to 23,428 s each on 4 vCPUs (AMD EPYC, Intel Xeon).", "r²SCAN+rVV10 relaxation in VASP, 6 runs (101 atoms): 1,736 to 9,022 s each on 16 vCPUs (AMD EPYC).", "r²SCAN response to a field in VASP, 4 runs (101 atoms): 2,536 to 5,132 s each on 16 vCPUs (AMD EPYC, Intel Xeon).", "r²SCAN+rVV10 force constants in VASP, 4 runs (101 atoms): 2,004 to 2,805 s each on 16 vCPUs (AMD EPYC).", "r²SCAN+rVV10 elastic constants in VASP, 5 runs (101 atoms): 2,019 to 3,668 s each on 16 vCPUs (AMD EPYC, Intel Xeon).", "HSE06 levels in VASP, 4 runs (101 atoms): 591 to 2,032 s each on 16 vCPUs (AMD EPYC, Intel Xeon).", "r²SCAN optical spectrum in VASP, 4 runs (101 atoms): 1,478 to 2,630 s each on 16 vCPUs (AMD EPYC, Intel Xeon).", "r²SCAN+rVV10 elastic constants in VASP, with no result: 3,079 s on 16 vCPUs (AMD EPYC)."]}